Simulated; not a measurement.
{"formula": "Rh14IrZn", "space_group": "Amm2", "property": "Mössbauer parameters", "of": {"nucleus": "193Ir"}, "method": {"name": "r²SCAN", "program": "dft", "known_error": "These runs use's own PAW data, which differ from the ground state's."}, "notes": ["Spin–orbit coupling is left out, which can move the gradients at and beside Ir. In our tests it moved some heavy elements' by next to nothing, and Bi's in Bi₂Se₃ by over half."], "values": {"sites": {"Ir": {"isomer_shift_mm_per_s": 0.58, "quadrupole_splitting_mm_per_s": -0.83, "Vzz_1e21_V_per_m2": -5.33, "asymmetry": 0.23, "Vzz_axis": "along b (towards a neighbouring Zn)"}}}, "structure": {"cell": {"a": 8.767, "b": 5.382, "c": 9.321}, "sites": [["Rh", "2a", 0, 0, 0.0003], ["Rh", "2a", 0, 0, 0.5], ["Rh", "4c", 0.2496, 0, 0.1665], ["Rh", "4c", 0.2517, 0, 0.6673], ["Rh", "4d", 0, 0.2499, 0.2502], ["Rh", "4e", 0.5, 0.2483, 0.5847], ["Rh", "8f", 0.2519, 0.2495, 0.9163], ["Ir", "2b", 0.5, 0, 0.8318], ["Zn", "2b", 0.5, 0, 0.3333]], "relaxed_in": "r²SCAN", "starting_structure": "a calculated one from the Alexandria database"}, "ground_state": {"method": "r²SCAN", "program": "dft", "energy_above_hull_meV_per_atom": 36, "magnetic_order": "none"}, "notes_on_the_results": {"notes": ["The parameters are for atoms at rest. Velocities are for the γ ray of 73 keV. The splitting has the sign of eQVzz, for the ground level's tabulated quadrupole moment Q of +751 mb (Stone, IAEA, INDC(NDS)-0833, 2021).", "By Löwdin's projections in the DFT code, Ir's d orbitals hold 7.91 electrons, and dxy + dx²−y² − (dxz + dyz)/2 − dz² is −0.25, with z along the axis of Vzz. These counts move charge from anions to cations, so they compare only between sites with like neighbours, and to about 0.03 electron. A positive imbalance makes Vzz more positive, but uneven p orbitals, which aren't counted, often outweigh it.", "The isomer shift is against Ir metal, from the density at the nucleus by a straight line that is fitted to the measured shifts of 7 sites. So few sites make the known error itself unsure, and five of them are complex ions, which we calculated in salts of our own choice."]}, "run_times": {"this_property": ["r²SCAN single point with electric field gradients (16 atoms, 1,008 k-points): 5.7 min on 4 vCPUs (Intel Xeon).", "r²SCAN single point with electric field gradients on a coarser k-mesh as a check (16 atoms, 500 k-points): 78 s on 4 vCPUs (Intel Xeon).", "r²SCAN single point (16 atoms, 1,080 k-points): 2.9 min on 16 vCPUs (Intel Xeon).", "Together these used 74 vCPU-minutes."]}}